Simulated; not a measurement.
{"material": "amorphous SiO₂/largely crystalline HfO₂ with an oxide layer of 50% Sr and 50% Ta", "family": "dipole layers between amorphous silica and largely crystalline hafnia", "design": {"dopant": "Ta", "codopant": "Sr", "share": 50}, "added_cations_1e14_per_cm2": {"Sr": 3.63, "Ta": 3.63}, "method": "Learned potentials made this structure. NEP89 quenched the two films, and PET-MAD relaxed them, and then, with every mass set to 25 u, melted the middle of the stack at 5000 K, held it at 3200 K for 4.5 ps, cooled it to 1400 K in 9 ps and then to 100 K, and relaxed it. r²SCAN at 500 eV (PAW, Γ point, dipole correction) then relaxed it for up to 12 steps, towards 0.12 eV/Å. Atoms tagged 0 stayed where the potentials put them, and those tagged 2 moved as one body. The undoped stacks' and crystalline oxides' values were calculated beforehand in the DFT code, with the same PAW files. A threshold shift is the vacuum step of a blank, which is the same stack with a layer of HfO₂, less this stack's.", "check_against_measurements": "This method missed its check: for six elements, differences between mean shifts were 0.32 V off, where 0.25 was allowed and predicting no change gives 0.44. That supports a large change's direction, and not its size. The other quantities are unchecked. Measured with Sr alone, in other stacks: the most negative of five caps of unknown dose (Kirsch et al., Applied Physics Letters, 2008), whose shifts were 0.25 to 0.6 V in size (Sivasubramani et al., VLSI Symposium 2007).", "limits": "There is no silicon channel, gate metal or fixed charge, and the layer was put at the interface by hand. The potentials have no explicit long-range electrostatics. PET-MAD's energies favour large dipoles more than r²SCAN's do, so it probably exaggerates differences between layers. The slab's free faces can set its gap. The melt's height is fixed by an assumed volume for each oxide, which the added thickness mostly repeats.", "note": "This is one small glass. Its step scatters from glass to glass by 0.6 to 1.2 V, depending on the layer, so only the mean of many is a prediction. A state's shares are as the DFT code divides it among the atoms, and another division would give other shares.", "zero_of_the_shifts": "The blank only adds HfO₂ to HfO₂, which should shift nothing, yet its vacuum step lies 0.26 ± 0.05 V from that of the stack with no layer, for an unknown cause. So the zero of these shifts is unsure by about that much, and those from the blank were mostly more negative than the measured ones.", "threshold_shift_of_all_cells_V": {"mean": -0.627, "standard_error": 0.074, "cells": 128, "mean_from_the_stack_with_no_layer": -0.362}, "r2SCAN": {"vacuum_step_hafnia_less_silica_eV": -1.702, "slab_gap_eV": 3.597, "highest_filled_state_shares": {"O": 0.94, "Si": 0.04, "Hf": 0.0, "Ta": 0.0, "Sr": 0.01}, "lowest_empty_state_shares": {"O": 0.37, "Si": 0.0, "Hf": 0.42, "Ta": 0.21, "Sr": 0.0}, "threshold_shift_V": -0.159, "largest_force_left_eV_per_angstrom": 0.089, "dopants": {"Sr": {"effective_coordination_number": 5.3, "oxygen_bond_angstrom": 2.522, "share_of_its_oxygens_on_Si": 0.45, "share_of_its_oxygens_on_Hf": 0.35}, "Ta": {"effective_coordination_number": 4.64, "oxygen_bond_angstrom": 1.916, "share_of_its_oxygens_on_Si": 0.22, "share_of_its_oxygens_on_Hf": 0.5}}, "Si_O_Si_bridges": 44, "oxygens_on_one_Si": 8, "O_O_bonds": 0}, "structure_from_the_learned_potentials": {"cell_angstrom": [10.5, 10.5, 29.0], "elements": "O O O O Si O Si O O O O O Si O O Si Si Si O Si Si O O O Si O Si O O Si O O O Si O O O O O Si Si O O Si O O O O O Si Si O O O O O O Si Si O Si O O O Si Si O O Si O O Si O Hf Hf O O O O O O O O O O O O Hf O O Hf Hf O O O Hf Hf O O Hf O Hf Hf O Hf Hf Hf Hf O O Hf O Hf O O O O O O O O O O Hf O O O O Hf Hf Hf Hf O O O O Hf O Hf O O Hf O O Ta O O Sr O O O O O Ta O Sr Ta O O Ta Sr O O Sr O O", "tags": "0100111100100001010001101111000100100000111011001000101111110001101011012121122222111221122212221112111211211122221211112111212221121222222121111111111111111111111111", "positions_angstrom": [[7.958, 3.794, 7.413], [5.898, 8.385, 9.832], [5.118, 6.359, 5.113], [9.864, 5.05, 5.862], [2.935, 9.637, 9.35], [0.929, 2.772, 9.63], [3.476, 4.973, 10.393], [6.158, 10.369, 11.967], [9.252, 0.925, 7.564], [0.346, 1.408, 5.431], [4.573, 4.152, 11.337], [6.62, 9.999, 7.426], [1.799, 3.466, 8.375], [5.679, 4.941, 7.201], [5.818, 0.955, 5.254], [0.713, 6.424, 11.346], [1.825, 1.175, 6.108], [4.582, 7.677, 13.769], [1.164, 7.209, 6.319], [4.845, 2.131, 5.804], [5.746, 4.946, 5.569], [6.342, 3.72, 9.456], [6.572, 2.354, 11.613], [1.703, 10.051, 6.114], [0.892, 1.272, 10.301], [3.034, 7.503, 14.208], [8.337, 6.1, 11.582], [7.218, 4.898, 11.635], [5.318, 7.782, 7.442], [0.31, 5.913, 6.893], [3.46, 8.271, 5.768], [0.669, 1.321, 11.909], [8.858, 8.914, 8.593], [5.643, 9.071, 8.376], [3.303, 8.659, 10.592], [2.117, 8.838, 8.193], [7.311, 4.863, 5.104], [4.976, 3.59, 5.052], [1.847, 2.175, 7.397], [2.095, 8.552, 6.594], [9.414, 7.471, 9.194], [10.28, 9.743, 13.579], [7.665, 0.614, 9.761], [9.296, 1.217, 5.934], [2.041, 5.454, 11.078], [3.148, 3.993, 9.126], [4.357, 10.012, 8.693], [9.771, 6.56, 7.919], [8.274, 6.73, 10.058], [6.4, 3.652, 7.885], [5.002, 7.804, 5.842], [8.697, 2.614, 5.358], [0.285, 7.429, 10.12], [8.28, 0.032, 5.385], [9.223, 4.619, 17.979], [8.605, 0.598, 12.192], [4.26, 6.308, 9.931], [8.93, 0.04, 8.888], [7.229, 0.849, 11.342], [0.957, 7.325, 12.654], [6.719, 10.214, 5.789], [3.318, 1.574, 5.531], [5.481, 2.404, 7.314], [10.262, 0.269, 9.759], [10.026, 0.797, 13.017], [8.514, 4.124, 5.916], [2.296, 0.492, 9.963], [6.064, 8.851, 5.165], [6.18, 3.823, 11.044], [5.152, 9.076, 14.304], [1.253, 4.799, 7.626], [4.646, 7.715, 10.651], [6.325, 2.445, 22.124], [8.914, 9.471, 19.792], [7.79, 2.443, 23.517], [7.362, 7.43, 16.371], [7.674, 4.162, 20.166], [1.072, 5.946, 22.127], [1.072, 9.45, 22.124], [1.075, 2.449, 22.134], [9.048, 9.459, 21.926], [3.836, 7.699, 23.883], [7.045, 6.016, 18.571], [2.341, 2.551, 14.086], [4.507, 7.598, 20.031], [6.642, 4.191, 23.946], [3.799, 9.46, 21.927], [1.051, 0.625, 18.552], [10.242, 9.645, 18.188], [3.834, 4.197, 23.894], [5.212, 7.694, 22.417], [7.794, 5.942, 23.516], [1.452, 3.841, 16.517], [1.397, 7.698, 23.936], [9.05, 2.446, 21.934], [5.206, 0.696, 22.416], [6.34, 4.055, 18.643], [1.81, 6.218, 18.624], [1.081, 8.227, 15.975], [10.456, 0.699, 22.419], [7.612, 7.894, 19.94], [6.442, 7.995, 18.127], [3.771, 9.527, 19.809], [6.647, 7.694, 23.942], [3.552, 5.738, 19.664], [6.43, 0.779, 18.719], [7.794, 9.447, 23.513], [3.734, 2.43, 19.878], [10.278, 0.661, 20.308], [5.05, 0.677, 20.323], [2.544, 5.946, 23.513], [6.322, 9.445, 22.127], [2.543, 2.447, 23.521], [9.082, 4.198, 23.89], [10.232, 4.324, 20.282], [1.39, 0.696, 23.945], [5.366, 6.391, 14.429], [4.937, 7.476, 12.194], [4.58, 5.151, 18.099], [2.281, 9.144, 18.543], [9.081, 0.695, 23.891], [10.219, 7.719, 20.22], [4.941, 4.181, 20.321], [8.762, 6.029, 19.801], [6.639, 0.696, 23.942], [2.547, 0.802, 19.896], [3.832, 0.699, 23.89], [1.394, 4.2, 23.948], [10.459, 7.698, 22.414], [8.972, 2.543, 19.813], [0.765, 7.885, 17.939], [10.458, 4.195, 22.422], [7.563, 2.41, 18.251], [9.049, 5.948, 21.93], [9.086, 7.7, 23.883], [3.802, 5.943, 21.93], [2.543, 9.45, 23.511], [3.799, 2.451, 21.935], [5.206, 4.192, 22.421], [2.428, 3.882, 19.507], [6.323, 5.942, 22.131], [0.773, 4.27, 18.27], [4.766, 7.37, 16.969], [7.576, 9.704, 18.102], [5.094, 5.673, 16.133], [0.047, 2.366, 18.468], [2.175, 1.204, 16.997], [0.284, 3.95, 13.995], [5.022, 2.368, 18.357], [7.776, 0.743, 20.164], [9.422, 5.575, 15.201], [9.918, 5.443, 11.671], [6.713, 4.664, 16.478], [2.968, 2.59, 15.762], [5.07, 9.681, 18.276], [7.561, 9.103, 13.67], [8.404, 5.838, 16.624], [8.144, 7.168, 12.7], [9.838, 1.872, 14.139], [1.314, 8.567, 14.09], [4.194, 0.833, 13.068], [2.381, 10.01, 13.983], [3.927, 4.321, 15.678], [3.66, 9.644, 16.188], [9.492, 6.967, 17.879], [4.397, 1.428, 15.461]]}, "structure_after_r2SCAN": {"cell_angstrom": [10.5, 10.5, 29.0], "elements": "O O O O Si O Si O O O O O Si O O Si Si Si O Si Si O O O Si O Si O O Si O O O Si O O O O O Si Si O O Si O O O O O Si Si O O O O O O Si Si O Si O O O Si Si O O Si O O Si O Hf Hf O O O O O O O O O O O O Hf O O Hf Hf O O O Hf Hf O O Hf O Hf Hf O Hf Hf Hf Hf O O Hf O Hf O O O O O O O O O O Hf O O O O Hf Hf Hf Hf O O O O Hf O Hf O O Hf O O Ta O O Sr O O O O O Ta O Sr Ta O O Ta Sr O O Sr O O", "tags": "0100111100100001010001101111000100100000111011001000101111110001101011012121122222111221122212221112111211211122221211112111212221121222222121111111111111111111111111", "positions_angstrom": [[7.958, 3.794, 7.413], [5.928, 8.389, 9.815], [5.118, 6.359, 5.113], [9.864, 5.05, 5.862], [2.942, 9.624, 9.348], [0.932, 2.771, 9.62], [3.518, 4.972, 10.365], [6.352, 10.302, 11.956], [9.252, 0.925, 7.564], [0.346, 1.408, 5.431], [4.621, 4.174, 11.321], [6.62, 9.999, 7.426], [1.799, 3.466, 8.375], [5.679, 4.941, 7.201], [5.818, 0.955, 5.254], [0.776, 6.456, 11.331], [1.825, 1.175, 6.108], [4.73, 7.716, 13.684], [1.164, 7.209, 6.319], [4.845, 2.131, 5.804], [5.746, 4.946, 5.569], [6.367, 3.698, 9.456], [6.55, 2.32, 11.615], [1.703, 10.051, 6.114], [0.936, 1.273, 10.287], [3.199, 7.52, 14.163], [8.405, 6.068, 11.59], [7.315, 4.836, 11.629], [5.318, 7.782, 7.442], [0.31, 5.913, 6.893], [3.46, 8.271, 5.768], [0.764, 1.368, 11.89], [8.858, 8.914, 8.593], [5.643, 9.071, 8.376], [3.325, 8.627, 10.568], [2.117, 8.838, 8.193], [7.311, 4.863, 5.104], [4.976, 3.59, 5.052], [1.847, 2.175, 7.397], [2.095, 8.552, 6.594], [9.428, 7.473, 9.196], [10.431, 9.814, 13.565], [7.762, 0.656, 9.788], [9.296, 1.217, 5.934], [2.098, 5.472, 11.064], [3.16, 3.974, 9.12], [4.357, 10.012, 8.693], [9.771, 6.56, 7.919], [8.31, 6.721, 10.078], [6.4, 3.652, 7.885], [5.002, 7.804, 5.842], [8.697, 2.614, 5.358], [0.312, 7.445, 10.106], [8.28, 0.032, 5.385], [9.682, 4.892, 17.867], [8.716, 0.756, 12.257], [4.294, 6.293, 9.853], [8.978, 0.037, 8.892], [7.349, 0.869, 11.37], [1.068, 7.366, 12.624], [6.719, 10.214, 5.789], [3.318, 1.574, 5.531], [5.481, 2.404, 7.314], [10.329, 0.244, 9.746], [10.166, 0.88, 13.05], [8.514, 4.124, 5.916], [2.34, 0.495, 9.955], [6.064, 8.851, 5.165], [6.223, 3.811, 11.043], [5.305, 9.122, 14.181], [1.253, 4.799, 7.626], [4.675, 7.688, 10.594], [6.766, 2.67, 22.007], [9.302, 9.696, 19.68], [8.23, 2.668, 23.4], [7.741, 7.651, 16.23], [8.11, 4.392, 20.052], [1.512, 6.17, 22.01], [1.513, 9.675, 22.007], [1.515, 2.673, 22.016], [9.488, 9.683, 21.809], [4.277, 7.924, 23.766], [7.456, 6.234, 18.449], [2.688, 2.707, 13.967], [4.934, 7.819, 19.897], [7.083, 4.416, 23.829], [4.24, 9.684, 21.81], [1.457, 0.835, 18.451], [10.629, 9.879, 18.101], [4.275, 4.422, 23.776], [5.653, 7.918, 22.3], [8.235, 6.167, 23.398], [1.866, 4.009, 16.391], [1.838, 7.923, 23.819], [9.491, 2.671, 21.817], [5.647, 0.92, 22.299], [6.774, 4.271, 18.541], [2.206, 6.421, 18.525], [1.384, 8.416, 15.942], [10.897, 0.923, 22.302], [8.018, 8.11, 19.84], [6.822, 8.201, 18.016], [4.19, 9.754, 19.683], [7.088, 7.918, 23.825], [3.962, 5.954, 19.549], [6.85, 1.001, 18.584], [8.235, 9.672, 23.396], [4.17, 2.652, 19.762], [10.701, 0.889, 20.204], [5.489, 0.9, 20.2], [2.985, 6.17, 23.396], [6.762, 9.67, 22.01], [2.984, 2.672, 23.404], [9.522, 4.422, 23.773], [10.666, 4.534, 20.167], [1.831, 0.92, 23.828], [5.619, 6.499, 14.337], [4.998, 7.424, 12.118], [4.992, 5.357, 18.002], [2.668, 9.348, 18.467], [9.522, 0.92, 23.774], [10.658, 7.948, 20.096], [5.374, 4.403, 20.207], [9.179, 6.249, 19.683], [7.08, 0.92, 23.825], [2.981, 1.033, 19.763], [4.273, 0.923, 23.772], [1.834, 4.424, 23.831], [10.9, 7.923, 22.297], [9.405, 2.762, 19.702], [1.126, 8.094, 17.913], [10.899, 4.42, 22.305], [7.996, 2.639, 18.155], [9.49, 6.173, 21.813], [9.527, 7.924, 23.766], [4.242, 6.168, 21.813], [2.984, 9.675, 23.394], [4.24, 2.675, 21.818], [5.647, 4.417, 22.304], [2.862, 4.09, 19.383], [6.764, 6.166, 22.014], [1.214, 4.47, 18.142], [5.179, 7.554, 16.86], [7.963, 9.908, 17.984], [5.504, 5.818, 16.056], [0.463, 2.584, 18.361], [2.553, 1.379, 16.88], [0.591, 4.022, 13.949], [5.441, 2.591, 18.229], [8.19, 0.959, 20.042], [9.898, 5.847, 15.116], [10.001, 5.454, 11.661], [7.162, 4.867, 16.369], [3.364, 2.727, 15.628], [5.454, 9.914, 18.138], [7.744, 9.09, 13.696], [8.824, 6.084, 16.505], [8.209, 7.11, 12.73], [10.09, 1.96, 14.18], [1.503, 8.639, 14.029], [4.41, 0.889, 12.921], [2.585, 10.045, 13.82], [4.402, 4.391, 15.637], [3.939, 9.751, 16.08], [9.822, 7.25, 17.797], [4.725, 1.497, 15.303]]}, "run_times": ["melt and quench of 2 cells with the learned potential PET-MAD, 64 runs (166 atoms): 3,141 to 6,192 s each on 4 vCPUs (AMD EPYC).", "r²SCAN relaxation, 128 runs (166 atoms): 117 to 1,399 s each on 16 vCPUs (AMD EPYC, Intel Xeon).", "HSE06 single point, 4 runs (166 atoms): 472 to 750 s each on 16 vCPUs (AMD EPYC, Intel Xeon)."]}